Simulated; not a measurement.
{"formula": "La3Sb2Se", "space_group": "P-3m1", "property": "electric field gradients and quadrupole couplings", "method": {"name": "r²SCAN+rVV10", "program": "dft", "known_error": "In our tests on 74 crystals, 83 quadrupole couplings of various elements lay typically 10% from the measured ones, and within 25% four times in five, though small ones can be far off."}, "notes": ["The gradients are for atoms at rest. Vzz is the tensor's principal value of largest size. A coupling is the size of eQVzz/h, for the isotope's tabulated quadrupole moment Q (Stone, IAEA, INDC(NDS)-0833, 2021). A site's number counts its element's sites in the structure's order.", "Spin–orbit coupling is left out, which can move the gradients at and beside Sb. In our tests it moved some heavy elements' by next to nothing, and Bi's in Bi₂Se₃ by over half."], "caution": "Some of these results are doubtful; see the notes after them.", "structure": {"cell": {"a": 4.522, "c": 11.019}, "sites": [["La", "1a", 0, 0, 0], ["La", "2d", "1/3", "2/3", 0.3424], ["Sb", "2d", "1/3", "2/3", 0.8258], ["Se", "1b", 0, 0, 0.5]], "relaxed_in": "r²SCAN+rVV10", "starting_structure": "a calculated one from the Open Quantum Materials Database"}, "values": {"sites": {"La1": {"Vzz_1e21_V_per_m2": -0.31, "asymmetry": 0.0, "isotope": "139La", "quadrupole_coupling_size_MHz": 1.54, "highest_NQR_line_MHz": 0.33}, "La2": {"Vzz_1e21_V_per_m2": 1.54, "asymmetry": 0.0, "isotope": "139La", "quadrupole_coupling_size_MHz": 7.65, "highest_NQR_line_MHz": 1.64}, "Sb": {"Vzz_1e21_V_per_m2": 1.25, "asymmetry": 0.0, "Vzz_axis": "along c", "isotope": "121Sb", "quadrupole_coupling_size_MHz": 16.4, "highest_NQR_line_MHz": 4.93}, "Se": {"Vzz_1e21_V_per_m2": -2.86, "asymmetry": 0.0}}}, "ground_state": {"method": "r²SCAN+rVV10", "program": "dft", "energy_above_hull_meV_per_atom": 6, "magnetic_order": "none"}, "notes_on_the_results": {"notes": ["By Löwdin's projections, Sb's p orbital along the axis of Vzz holds 1.30 electrons, and the two across it 1.30 each on average. These counts move charge from anions to cations, so they compare only between sites with like neighbours, and to about 0.03 electron. In our tests an imbalance of under 0.2 electron followed the gradient poorly.", "At La1, La2 and Se, a coarser mesh of k-points may change the gradient by up to a quarter, or by 0.04 × 10²¹ V/m² where it is small.", "The remaining notes are on the crystal's structure and ground state.", "Another structure of this formula, one from Alexandria in space group Fddd, lies 6 meV per atom below the crystal."]}, "run_times": {"this_property": ["r²SCAN+rVV10 single point with electric field gradients, 2 runs (6 atoms): 14 s (1,125 k-points) and 17 s (1,944 k-points) on 16 vCPUs (AMD EPYC).", "r²SCAN+rVV10 single point (6 atoms, 605 k-points): 23 s on 4 vCPUs (AMD EPYC).", "Together these used 9.8 vCPU-minutes."]}}